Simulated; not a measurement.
{"formula": "Ca5P8", "space_group": "C2/m", "property": "point defect", "of": {"defect": "interstitial H"}, "method": {"name": "HSE06 supercell at one k-point, with the atoms held where r²SCAN left them after a search in PBEsol, and corrected for its size", "program": "VASP 6.6.1, with our DFT code for the band gap and the permittivities, and pydefect 0.10.1 for the correction", "known_error": "Hydrogen's levels were 0.09 eV from measured ones on average in eight semiconductors."}, "notes": ["Charges from +1 to −1 were calculated, in a supercell of 52 atoms whose images lie 10.9 Å apart. There, at one mean-value k-point, away from Γ, VASP relaxed 13 defect structures with PBEsol, and then, with r²SCAN, the best at each charge that the defect held. A relaxation stops, often at its first step in the second functional, once it is predicted to gain under 4 meV more in the first or 8 meV in the second, and that gain is counted. One that runs out of steps may have up to 50 meV left. The size correction (after Kumagai and Oba) uses a static permittivity of 13.9 to 18.7 by axis.", "Only its likeliest places were calculated, so a lower one may have been missed. Only the nearest neighbours are listed, so longer bonds may be left out.", "The remaining notes are on the crystal's structure and ground state.", "The gap in r²SCAN is typically 20 to 30% too narrow, by our tests."], "values": {"host_band_gap_eV": 1.88, "stable_charges": [1, -1], "transition_levels": [{"charges": "+1/-1", "above_valence_band_eV": 1.48, "below_conduction_band_eV": 0.4}]}, "structure": {"cell": {"a": 6.911, "b": 11.901, "c": 7.487, "beta": 108.2}, "sites": [["Ca", "2a", 0, 0, 0], ["Ca", "4g", 0, 0.325, 0], ["Ca", "4h", 0, 0.1654, 0.5], ["P", "4i", 0.2784, 0, 0.7422], ["P", "4i", 0.4475, 0, 0.3366], ["P", "8j", 0.2315, 0.3476, 0.7401]], "relaxed_in": "r²SCAN", "starting_structure": "a calculated one from the Materials Project"}, "ground_state": {"method": "r²SCAN", "program": "our DFT code", "energy_above_hull_meV_per_atom": 0, "magnetic_order": "none"}, "notes_on_the_results": {"notes": ["VASP then ran HSE06 on three of the defect's structures and on the perfect cell, with the atoms held. Those are the states that were stable in r²SCAN or might become so, and the hybrid hasn't tested any other charge. The valence-band top is the perfect cell's highest level, moved by r²SCAN's step from its k-point to the true top, and the gap of 1.9 eV is HSE06's by our DFT code.", "As the Fermi level rises through the gap, the defect's charge goes from +1 to −1. (+1/−1) lies 1.48 eV above the valence-band top and 0.40 eV below the conduction-band bottom. It takes more than one electron at once (negative U), and there the charge 0 lies 0.38 eV higher by a hydrogen-like estimate.", "Counting from the valence-band top, the study from r²SCAN's energies, in the same gap, has (+1/−1) at 1.43 eV.", "At a charge of +1, it has 1 P at 1.42 Å. At a charge of −1, it has 4 Ca at 2.22 to 2.47 Å."]}, "run_times": {"this_property": ["Our DFT code, r²SCAN single point (13 atoms, 32 k-points): 10 s on 4 vCPUs (AMD EPYC).", "Our DFT code, HSE06 single point with band energies (13 atoms, 63 k-points, bands at 5 k-points): 3.4 min on 16 vCPUs (AMD EPYC).", "Our DFT code, r²SCAN single point with band energies (13 atoms, 63 k-points, bands at 4 k-points): 10 s on 4 vCPUs (AMD EPYC).", "Our DFT code, r²SCAN DFPT Γ-point phonons, permittivity and Born charges with their ground state (13 atoms, 84 k-points, further k-points of its own for the field's response): 61 s on 16 vCPUs (AMD EPYC).", "pydefect, finite-size charge corrections, 16 runs: 2 to 3 s each on 4 vCPUs (AMD EPYC), summing to 36 s.", "Its runs, timed or not, include those on the perfect crystal, and the semilocal search for the defect's structures."]}}